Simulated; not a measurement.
{"formula": "Ba2BiSbO6", "space_group": "C2/m", "property": "point defect", "of": {"defect": "O vacancy", "site": ["O", "4i", 0.2692, 0, 0.2141]}, "method": {"name": "HSE06 supercell at one k-point, with the atoms held where r²SCAN left them after a search in PBEsol, and corrected for its size", "program": "VASP 6.6.1, with our DFT code for the band gap and the permittivities, and pydefect 0.10.1 for the correction", "known_error": "Seven anion vacancies' levels were 0.5 eV from measured ones on average."}, "notes": ["The remaining notes are on the crystal's structure and ground state.", "With spin–orbit coupling a gap in r²SCAN is usually too narrow, so it needn't be nearer the real one than the gap without."], "caution": "Some of these results are doubtful; see the notes after them.", "structure": {"cell": {"a": 10.465, "b": 6.041, "c": 6.094, "beta": 125.32}, "sites": [["Ba", "4i", 0.2489, 0, 0.7459], ["Bi", "2a", 0, 0, 0], ["Sb", "2d", 0, 0.5, 0.5], ["O", "4i", 0.2692, 0, 0.2141], ["O", "8j", 0.0294, 0.2666, 0.2999]], "relaxed_in": "r²SCAN", "starting_structure": "a measured one from the Crystallography Open Database"}, "values": {"host_band_gap_eV": 2.81, "stable_charges": [2, 0, -1, -2], "transition_levels": [{"charges": "+2/0", "above_valence_band_eV": 1.49, "below_conduction_band_eV": 1.32}, {"charges": "0/-1", "above_valence_band_eV": 2.58, "below_conduction_band_eV": 0.23}, {"charges": "-1/-2", "above_valence_band_eV": 2.62, "below_conduction_band_eV": 0.19}]}, "ground_state": {"method": "r²SCAN", "program": "our DFT code", "energy_above_hull_meV_per_atom": 0, "magnetic_order": "none"}, "notes_on_the_results": {"notes": ["Charges from +2 to −2 were calculated, in a supercell of 60 atoms whose images lie 10.5 Å apart. There, at one mean-value k-point, away from Γ, VASP relaxed 14 defect structures with PBEsol, and then, with r²SCAN, the best at each charge that the defect held. A relaxation stops, often at its first step in the second functional, once it is predicted to gain under 4 meV more in the first or 8 meV in the second, and that gain is counted. One that runs out of steps may have up to 50 meV left. The size correction (after Kumagai and Oba) uses a static permittivity of 28 to 32 by axis. Of two sites it is on the one that is lowest at a charge of +2, by 0.01 eV in PBEsol. Its other charges were started only there, and on another site its levels may differ.", "VASP then ran HSE06 on five of the defect's structures and on the perfect cell, with the atoms held. Those are the states that were stable in r²SCAN or might become so, and the hybrid hasn't tested any other charge. The valence-band top is the perfect cell's highest level, moved by r²SCAN's step from its k-point to the true top, and the gap of 2.8 eV is HSE06's by our DFT code. These values leave out spin–orbit coupling, which narrows the ground state's gap by 0.26 eV.", "As the Fermi level rises through the gap, the defect's charge goes from +2 to 0, then −1, then −2. (+2/0) lies 1.49 eV above the valence-band top and 1.32 eV below the conduction-band bottom. It takes more than one electron at once (negative U), and there the charge +1 lies 0.22 eV higher. (0/−1) lies 2.58 eV above the valence-band top and 0.23 eV below the conduction-band bottom. (−1/−2) lies 2.62 eV above the valence-band top and 0.19 eV below the conduction-band bottom.", "Counting from the valence-band top, the study from r²SCAN's energies, in the same gap, has (+2/0) at 1.46 eV; (0/−1) at 2.68 eV; (−1/−2) at 2.75 eV.", "At a charge of +2, its nearest Sb (at first 2.00 Å away) moves about 0.05 Å outwards, and its nearest Bi (at first 2.32 Å away) moves about 0.05 Å inwards. At a charge of 0, its nearest Sb (at first 2.00 Å away) moves about 0.15 Å inwards, and its nearest Bi (at first 2.32 Å away) moves by under 0.05 Å on average. At a charge of −1, with one unpaired electron and 48% of the atoms' spin on one Bi, its nearest Sb (at first 2.00 Å away) moves about 0.1 Å inwards, and its nearest Bi (at first 2.32 Å away) moves about 0.15 Å inwards. At a charge of −2, its nearest Sb (at first 2.00 Å away) moves about 0.05 Å inwards, and its nearest Bi (at first 2.32 Å away) moves about 0.25 Å inwards.", "That near the conduction-band bottom, and at so high a charge, (−1/−2) may not lie in the gap at all, given the error of the correction for the cell's size.", "The charge −1 is stable by only 0.02 eV, which is within this method's error, so it may not be stable at all. In such a compound of Bi, HSE06's gap may be too wide as well as too narrow, and the levels' depths err with it.", "The remaining notes are on the crystal's structure and ground state.", "Without spin–orbit coupling, a wide gap in r²SCAN of an oxide of Bi is typically within about 10% of the measured edge of absorption."]}, "run_times": {"this_property": ["Our DFT code, r²SCAN single point (10 atoms, 4×4×4 k-mesh): 8 s on 4 vCPUs (AMD EPYC).", "Our DFT code, HSE06 single point with band energies (10 atoms, 4×4×4 k-mesh, bands at 3 k-points): 40 s on 16 vCPUs (AMD EPYC).", "Our DFT code, r²SCAN single point with band energies (10 atoms, 5×5×5 k-mesh, bands at 4 k-points): 10 s on 4 vCPUs (AMD EPYC).", "Our DFT code, r²SCAN DFPT Γ-point phonons, permittivity and Born charges with their ground state (10 atoms, 4×4×4 k-mesh, further k-points of its own for the field's response): 22 s on 16 vCPUs (AMD EPYC).", "pydefect, finite-size charge corrections, 19 runs: 2 to 3 s each on 4 vCPUs, summing to 50 s.", "Its runs, timed or not, include those on the perfect crystal, and the semilocal search for the defect's structures."]}}